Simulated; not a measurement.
{"formula": "MgTiZnIn", "space_group": "Pmmm", "property": "Bader charges", "method": {"name": "r²SCAN, with Bader's analysis of the density", "program": "our DFT code", "known_error": "In our tests on over 100 crystals, our DFT code's and VASP's mean charges of an element differed by 0.01 e in the median, and by about 0.3 e at most, in perchlorates, where our DFT code's match a calculation with all the electrons."}, "notes": ["A Bader charge is not an oxidation state: in a salt it's usually smaller, and in an alloy it also counts how the atoms share the space.", "Our own script averages the atoms' charges, and gives any maximum of the density on a bond between two like atoms of a non-metal or metalloid to those atoms.", "Electrons between the atoms, as in an electride, count as an atom's unless the density has a maximum there.", "The remaining notes are on the crystal's structure and ground state.", "r²SCAN can give a metal moments that are too large, or that the real one lacks, and can choose the wrong order."], "values": {"mean_charges_e": {"Mg": 1.51, "Ti": 0.86, "Zn": -1.06, "In": -1.31}, "mean_basin_volumes_Å3": {"Mg": 6.2, "Ti": 14.7, "Zn": 22.8, "In": 28.5}}, "structure": {"cell": {"a": 4.088, "b": 4.173, "c": 4.234}, "sites": [["Mg", "1a", 0, 0, 0], ["Ti", "1g", 0, 0.5, 0.5], ["Zn", "1f", 0.5, 0.5, 0], ["In", "1d", 0.5, 0, 0.5]], "relaxed_in": "r²SCAN", "starting_structure": "a calculated one from the Alexandria database"}, "ground_state": {"method": "r²SCAN", "program": "our DFT code", "energy_above_hull_meV_per_atom": 37, "magnetic_order": "antiferromagnetic"}, "run_times": {"this_property": ["Our DFT code, r²SCAN single point with Bader charges (8 atoms, 600 k-points, spin-polarised): 16 s on 16 vCPUs (AMD EPYC)."]}}